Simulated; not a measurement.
{"material": "amorphous Nb₀.₆Hf₀.₄O₁.₉₇N₀.₂₂ on GaN", "family": "amorphous insulators on GaN and silicon carbide", "design": {"channel": "GaN", "host": "Nb", "guest": "Hf", "share": 0.4, "nitrogen": 0.1}, "what": "one periodic stack of amorphous Nb₀.₆Hf₀.₄O₁.₉₇N₀.₂₂ and GaN(0001), with two interfaces", "formula": "Ga120Hf13Nb20H18N128O73", "method": "Quenched from the melt with the learned potential PET-MAD, and partly relaxed in r²SCAN with the channel's inner planes held. The barriers use this stack's line-up, HSE06 edges for the channel, and dielectric-dependent PBE0 edges for the vibrating glass. The channel is two mirrored halves, whose backs are capped with hydrogen and face each other across a gap.", "check_against_measurements": {"summary": "Barriers for holes were compared with 18 photoemission values from three groups, mostly of simple oxides on GaN. A change of insulator within one group's values was 0.63 eV off, against 1.03 eV for predicting no change, but among the metal oxides alone it was hardly better than predicting no change. Barriers for electrons failed the same check (1.6 eV off, no better than no change), and oxynitrides, the interface's own dipole and the other properties are unchecked.", "properties": {"barrier for holes": {"bar": "missed, with an error in a change of 0.63 eV, where 0.5 was allowed and predicting no change gives 1.03", "least_change_taken_as_resolved": "0.65 eV"}}, "failed": {"barrier for electrons": "an error in a change of 1.63 eV, against a bar of 0.50 and 1.60 for predicting no change"}}, "known_limit": "Against 12 measured cases on GaN and SiC, ten of this method's conduction edges were within about 0.8 eV, as often high as low. MgO's was about 3 eV too low, and that of an oxide of Al and Ti 1.5 eV too high. So a change in the barrier for electrons between insulators was no better than predicting none.", "caveats": ["By our own rule, a cell is partly crystallised if its cations' strongest Bragg peak is over half a perfect crystal's. Glassy ones have 0.15 to 0.4 of it, and some lie between.", "The hybrid's gaps of these glasses can miss those of real films by about 2 eV either way. Silica's is 9.9 eV against a measured 8.9 (Afanas'ev and Stesmans, 2000), and MgO's barriers on GaN are 2.3 eV for holes and 0.1 for electrons, against a measured 1.2 and 2.8 (Supardan and colleagues, 2019)."], "quench_ps": 13.8, "partly_crystallised": false, "strongest_bragg_peak_of_the_cations": 0.231, "barriers_ev": {"electrons": 0.69, "holes": 0.461}, "r2scan_gap_at_one_k_point_ev": 2.288, "largest_force_left_ev_angstrom": 0.107, "structure_from_learned_potential": {"lattice_angstrom": [[9.567, 5.524, 0.0], [-9.567, 5.524, 0.0], [0.0, 0.0, 46.659]], "sites_fractional": [["Ga", 0.0, 0.5006, 0.6021], ["Ga", 0.1677, 0.8366, 0.6003], ["Ga", 0.9988, 0.0045, 0.6029], ["Ga", 0.1677, 0.3366, 0.6007], ["Ga", 0.3335, 0.6709, 0.5996], ["Ga", 0.3348, 0.1673, 0.6029], ["Ga", 0.5039, 0.5025, 0.6003], ["Ga", 0.6684, 0.8365, 0.602], ["Ga", 0.499, 0.0043, 0.6001], ["Ga", 0.6672, 0.3367, 0.601], ["Ga", 0.8349, 0.6679, 0.6012], ["Ga", 0.8303, 0.1654, 0.6009], ["N", 0.1641, 0.6679, 0.5873], ["N", 0.3326, 0.0033, 0.5867], ["N", 0.1679, 0.1689, 0.5888], ["N", 0.3354, 0.5037, 0.5872], ["N", 0.5019, 0.8372, 0.5882], ["N", 0.4999, 0.3322, 0.5874], ["N", 0.6696, 0.6708, 0.5879], ["N", 0.8333, 0.0013, 0.5872], ["N", 0.6671, 0.1703, 0.587], ["N", 0.8352, 0.5011, 0.5876], ["N", 0.9998, 0.8378, 0.5887], ["N", 0.9991, 0.333, 0.5883], ["Ga", 0.1658, 0.6666, 0.5455], ["Ga", 0.3333, 0.001, 0.5454], ["Ga", 0.167, 0.1665, 0.5463], ["Ga", 0.3337, 0.5002, 0.5454], ["Ga", 0.5009, 0.8342, 0.5457], ["Ga", 0.4997, 0.3323, 0.5457], ["Ga", 0.6673, 0.6675, 0.5458], ["Ga", 0.8336, 0.0001, 0.5457], ["Ga", 0.667, 0.1675, 0.5455], ["Ga", 0.8337, 0.4999, 0.5457], ["Ga", 0.9999, 0.8343, 0.5462], ["Ga", 0.9997, 0.3332, 0.5459], ["N", 0.0, 0.5, 0.5319], ["N", 0.1667, 0.8333, 0.5319], ["N", 0.0, 0.0, 0.5319], ["N", 0.1667, 0.3333, 0.5319], ["N", 0.3333, 0.6667, 0.5319], ["N", 0.3333, 0.1667, 0.5319], ["N", 0.5, 0.5, 0.5319], ["N", 0.6667, 0.8333, 0.5319], ["N", 0.5, 0.0, 0.5319], ["N", 0.6667, 0.3333, 0.5319], ["N", 0.8333, 0.6667, 0.5319], ["N", 0.8333, 0.1667, 0.5319], ["Ga", 0.0, 0.5, 0.49], ["Ga", 0.1667, 0.8333, 0.49], ["Ga", 0.0, 0.0, 0.49], ["Ga", 0.1667, 0.3333, 0.49], ["Ga", 0.3333, 0.6667, 0.49], ["Ga", 0.3333, 0.1667, 0.49], ["Ga", 0.5, 0.5, 0.49], ["Ga", 0.6667, 0.8333, 0.49], ["Ga", 0.5, 0.0, 0.49], ["Ga", 0.6667, 0.3333, 0.49], ["Ga", 0.8333, 0.6667, 0.49], ["Ga", 0.8333, 0.1667, 0.49], ["N", 0.1667, 0.6667, 0.4763], ["N", 0.3333, 1.0, 0.4763], ["N", 0.1667, 0.1667, 0.4763], ["N", 0.3333, 0.5, 0.4763], ["N", 0.5, 0.8333, 0.4763], ["N", 0.5, 0.3333, 0.4763], ["N", 0.6667, 0.6667, 0.4763], ["N", 0.8333, 1.0, 0.4763], ["N", 0.6667, 0.1667, 0.4763], ["N", 0.8333, 0.5, 0.4763], ["N", 0.0, 0.8333, 0.4763], ["N", 1.0, 0.3333, 0.4763], ["Ga", 0.1667, 0.6667, 0.4343], ["Ga", 0.3333, 1.0, 0.4343], ["Ga", 0.1667, 0.1667, 0.4343], ["Ga", 0.3333, 0.5, 0.4343], ["Ga", 0.5, 0.8333, 0.4343], ["Ga", 0.5, 0.3333, 0.4343], ["Ga", 0.6667, 0.6667, 0.4343], ["Ga", 0.8333, 1.0, 0.4343], ["Ga", 0.6667, 0.1667, 0.4343], ["Ga", 0.8333, 0.5, 0.4343], ["Ga", 0.0, 0.8333, 0.4343], ["Ga", 1.0, 0.3333, 0.4343], ["N", 0.0, 0.5, 0.4206], ["N", 0.1667, 0.8333, 0.4206], ["N", 0.0, 0.0, 0.4206], ["N", 0.1667, 0.3333, 0.4206], ["N", 0.3333, 0.6667, 0.4206], ["N", 0.3333, 0.1667, 0.4206], ["N", 0.5, 0.5, 0.4206], ["N", 0.6667, 0.8333, 0.4206], ["N", 0.5, 0.0, 0.4206], ["N", 0.6667, 0.3333, 0.4206], ["N", 0.8333, 0.6667, 0.4206], ["N", 0.8333, 0.1667, 0.4206], ["Ga", 0.0, 0.5, 0.3787], ["Ga", 0.1667, 0.8333, 0.3787], ["Ga", 0.0, 0.0, 0.3787], ["Ga", 0.1667, 0.3333, 0.3787], ["Ga", 0.3333, 0.6667, 0.3787], ["Ga", 0.3333, 0.1667, 0.3787], ["Ga", 0.5, 0.5, 0.3787], ["Ga", 0.6667, 0.8333, 0.3787], ["Ga", 0.5, 0.0, 0.3787], ["Ga", 0.6667, 0.3333, 0.3787], ["Ga", 0.8333, 0.6667, 0.3787], ["Ga", 0.8333, 0.1667, 0.3787], ["N", 0.1667, 0.6667, 0.365], ["N", 0.3333, 1.0, 0.365], ["N", 0.1667, 0.1667, 0.365], ["N", 0.3333, 0.5, 0.365], ["N", 0.5, 0.8333, 0.365], ["N", 0.5, 0.3333, 0.365], ["N", 0.6667, 0.6667, 0.365], ["N", 0.8333, 1.0, 0.365], ["N", 0.6667, 0.1667, 0.365], ["N", 0.8333, 0.5, 0.365], ["N", 0.0, 0.8333, 0.365], ["N", 1.0, 0.3333, 0.365], ["H", 0.3333, 1.0, 0.3431], ["H", 0.1667, 0.1667, 0.3431], ["H", 0.3333, 0.5, 0.3431], ["H", 0.5, 0.8333, 0.3431], ["H", 0.6667, 0.6667, 0.3431], ["H", 0.6667, 0.1667, 0.3431], ["H", 0.8333, 0.5, 0.3431], ["H", 0.0, 0.8333, 0.3431], ["H", 1.0, 0.3333, 0.3431], ["Ga", 0.0008, 0.4998, 0.9998], ["Ga", 0.16, 0.8308, 0.0003], ["Ga", 0.9963, 0.9967, 0.9996], ["Ga", 0.1654, 0.3332, 0.0059], ["Ga", 0.3301, 0.6701, 0.9993], ["Ga", 0.3321, 0.1655, 0.999], ["Ga", 0.502, 0.4972, 0.9972], ["Ga", 0.6617, 0.8331, 0.0023], ["Ga", 0.4992, 0.9998, 0.0007], ["Ga", 0.6647, 0.3312, 0.9987], ["Ga", 0.8289, 0.6672, 0.0016], ["Ga", 0.8358, 0.1671, 0.9977], ["N", 0.1637, 0.6664, 0.0142], ["N", 0.3291, 0.9977, 0.013], ["N", 0.1638, 0.1648, 0.0132], ["N", 0.3346, 0.5018, 0.0117], ["N", 0.495, 0.8318, 0.0149], ["N", 0.4979, 0.3322, 0.0138], ["N", 0.6603, 0.6642, 0.0145], ["N", 0.8319, 0.0001, 0.0131], ["N", 0.6696, 0.1666, 0.0129], ["N", 0.833, 0.4995, 0.0126], ["N", 0.9971, 0.8332, 0.0149], ["N", 0.9991, 0.3337, 0.0145], ["Ga", 0.1663, 0.6668, 0.0556], ["Ga", 0.3328, 0.9996, 0.0552], ["Ga", 0.1666, 0.1649, 0.056], ["Ga", 0.3359, 0.5022, 0.0554], ["Ga", 0.4992, 0.8333, 0.0561], ["Ga", 0.5001, 0.3336, 0.0551], ["Ga", 0.6655, 0.6659, 0.0559], ["Ga", 0.8335, 0.0006, 0.0553], ["Ga", 0.6675, 0.167, 0.055], ["Ga", 0.8331, 0.4996, 0.0551], ["Ga", 0.9999, 0.8332, 0.0561], ["Ga", 0.9983, 0.3333, 0.0563], ["N", 0.0, 0.5, 0.0694], ["N", 0.1667, 0.8333, 0.0694], ["N", 0.0, 0.0, 0.0694], ["N", 0.1667, 0.3333, 0.0694], ["N", 0.3333, 0.6667, 0.0694], ["N", 0.3333, 0.1667, 0.0694], ["N", 0.5, 0.5, 0.0694], ["N", 0.6667, 0.8333, 0.0694], ["N", 0.5, 0.0, 0.0694], ["N", 0.6667, 0.3333, 0.0694], ["N", 0.8333, 0.6667, 0.0694], ["N", 0.8333, 0.1667, 0.0694], ["Ga", 0.0, 0.5, 0.1113], ["Ga", 0.1667, 0.8333, 0.1113], ["Ga", 0.0, 0.0, 0.1113], ["Ga", 0.1667, 0.3333, 0.1113], ["Ga", 0.3333, 0.6667, 0.1113], ["Ga", 0.3333, 0.1667, 0.1113], ["Ga", 0.5, 0.5, 0.1113], ["Ga", 0.6667, 0.8333, 0.1113], ["Ga", 0.5, 0.0, 0.1113], ["Ga", 0.6667, 0.3333, 0.1113], ["Ga", 0.8333, 0.6667, 0.1113], ["Ga", 0.8333, 0.1667, 0.1113], ["N", 0.1667, 0.6667, 0.125], ["N", 0.3333, 1.0, 0.125], ["N", 0.1667, 0.1667, 0.125], ["N", 0.3333, 0.5, 0.125], ["N", 0.5, 0.8333, 0.125], ["N", 0.5, 0.3333, 0.125], ["N", 0.6667, 0.6667, 0.125], ["N", 0.8333, 1.0, 0.125], ["N", 0.6667, 0.1667, 0.125], ["N", 0.8333, 0.5, 0.125], ["N", 0.0, 0.8333, 0.125], ["N", 1.0, 0.3333, 0.125], ["Ga", 0.1667, 0.6667, 0.167], ["Ga", 0.3333, 1.0, 0.167], ["Ga", 0.1667, 0.1667, 0.167], ["Ga", 0.3333, 0.5, 0.167], ["Ga", 0.5, 0.8333, 0.167], ["Ga", 0.5, 0.3333, 0.167], ["Ga", 0.6667, 0.6667, 0.167], ["Ga", 0.8333, 1.0, 0.167], ["Ga", 0.6667, 0.1667, 0.167], ["Ga", 0.8333, 0.5, 0.167], ["Ga", 0.0, 0.8333, 0.167], ["Ga", 1.0, 0.3333, 0.167], ["N", 0.0, 0.5, 0.1807], ["N", 0.1667, 0.8333, 0.1807], ["N", 0.0, 0.0, 0.1807], ["N", 0.1667, 0.3333, 0.1807], ["N", 0.3333, 0.6667, 0.1807], ["N", 0.3333, 0.1667, 0.1807], ["N", 0.5, 0.5, 0.1807], ["N", 0.6667, 0.8333, 0.1807], ["N", 0.5, 0.0, 0.1807], ["N", 0.6667, 0.3333, 0.1807], ["N", 0.8333, 0.6667, 0.1807], ["N", 0.8333, 0.1667, 0.1807], ["Ga", 0.0, 0.5, 0.2226], ["Ga", 0.1667, 0.8333, 0.2226], ["Ga", 0.0, 0.0, 0.2226], ["Ga", 0.1667, 0.3333, 0.2226], ["Ga", 0.3333, 0.6667, 0.2226], ["Ga", 0.3333, 0.1667, 0.2226], ["Ga", 0.5, 0.5, 0.2226], ["Ga", 0.6667, 0.8333, 0.2226], ["Ga", 0.5, 0.0, 0.2226], ["Ga", 0.6667, 0.3333, 0.2226], ["Ga", 0.8333, 0.6667, 0.2226], ["Ga", 0.8333, 0.1667, 0.2226], ["N", 0.1667, 0.6667, 0.2364], ["N", 0.3333, 1.0, 0.2364], ["N", 0.1667, 0.1667, 0.2364], ["N", 0.3333, 0.5, 0.2364], ["N", 0.5, 0.8333, 0.2364], ["N", 0.5, 0.3333, 0.2364], ["N", 0.6667, 0.6667, 0.2364], ["N", 0.8333, 1.0, 0.2364], ["N", 0.6667, 0.1667, 0.2364], ["N", 0.8333, 0.5, 0.2364], ["N", 0.0, 0.8333, 0.2364], ["N", 1.0, 0.3333, 0.2364], ["H", 0.3333, 1.0, 0.2582], ["H", 0.1667, 0.1667, 0.2582], ["H", 0.3333, 0.5, 0.2582], ["H", 0.5, 0.8333, 0.2582], ["H", 0.6667, 0.6667, 0.2582], ["H", 0.6667, 0.1667, 0.2582], ["H", 0.8333, 0.5, 0.2582], ["H", 0.0, 0.8333, 0.2582], ["H", 1.0, 0.3333, 0.2582], ["O", 0.6474, 0.3217, 0.9602], ["O", 0.3672, 0.8245, 0.8597], ["O", 0.3308, 0.1726, 0.6436], ["O", 0.4937, 0.0393, 0.6389], ["Nb", 0.4864, 0.8648, 0.9325], ["O", 0.7435, 0.8596, 0.7553], ["O", 0.5444, 0.7646, 0.7093], ["O", 0.3845, 0.765, 0.7459], ["Nb", 0.2522, 0.3891, 0.8936], ["Nb", 0.3104, 0.9841, 0.6673], ["Nb", 0.3191, 0.4152, 0.8212], ["O", 0.3816, 0.0033, 0.7912], ["O", 0.8272, 0.8633, 0.6955], ["Hf", 0.0087, 0.1958, 0.8459], ["Nb", 0.1289, 0.1225, 0.71], ["O", 0.8491, 0.2191, 0.8573], ["N", 0.6518, 0.0884, 0.7468], ["O", 0.5009, 0.7032, 0.9168], ["Nb", 0.188, 0.5333, 0.6616], ["O", 0.4144, 0.369, 0.8992], ["O", 0.6793, 0.552, 0.6907], ["O", 0.3143, 0.6955, 0.9605], ["N", 0.1023, 0.3267, 0.8091], ["O", 0.9538, 0.9952, 0.8466], ["Hf", 0.2558, 0.809, 0.7675], ["O", 0.8112, 0.6972, 0.9633], ["O", 0.334, 0.1748, 0.9602], ["O", 0.7886, 0.7571, 0.9143], ["O", 0.0635, 0.5621, 0.8516], ["O", 0.3112, 0.8219, 0.9163], ["O", 0.4871, 0.4668, 0.8408], ["O", 0.4927, 0.28, 0.7454], ["Nb", 0.6581, 0.1679, 0.6635], ["O", 0.8449, 0.6417, 0.6401], ["O", 0.345, 0.5173, 0.6819], ["N", 0.3021, 0.2791, 0.7036], ["O", 0.8084, 0.6195, 0.7428], ["N", 0.5239, 0.4995, 0.9561], ["O", 0.394, 0.1718, 0.8434], ["Nb", 0.3557, 0.3399, 0.7465], ["O", 0.5032, 0.1151, 0.6892], ["O", 0.1123, 0.5863, 0.7655], ["Hf", 0.52, 0.3341, 0.8642], ["Hf", 0.9203, 0.5261, 0.8809], ["N", 0.9335, 0.1907, 0.7543], ["O", 0.0347, 0.4964, 0.9605], ["O", 0.5802, 0.0903, 0.8484], ["Nb", 0.8603, 0.2198, 0.7146], ["O", 0.2418, 0.7705, 0.8111], ["O", 0.4999, 0.9839, 0.9618], ["O", 0.1733, 0.9964, 0.6908], ["Nb", 0.7723, 0.0358, 0.7692], ["N", 0.9882, 0.1772, 0.6961], ["O", 0.2272, 0.4259, 0.7483], ["Hf", 0.4915, 0.3056, 0.9383], ["O", 0.0499, 0.257, 0.8911], ["O", 0.3616, 0.3485, 0.7881], ["O", 0.1914, 0.365, 0.641], ["Nb", 0.9629, 0.8239, 0.9369], ["O", 0.1004, 0.5334, 0.9068], ["Hf", 0.3415, 0.594, 0.7218], ["Nb", 0.2541, 0.661, 0.8416], ["O", 0.896, 0.3827, 0.7963], ["O", 0.0572, 0.9427, 0.9036], ["O", 0.5121, 0.4837, 0.6386], ["N", 0.7069, 0.0547, 0.6914], ["O", 0.63, 0.8233, 0.9625], ["O", 0.342, 0.8545, 0.6863], ["O", 0.9495, 0.6131, 0.6949], ["Nb", 0.0121, 0.8811, 0.8656], ["O", 0.9183, 0.4023, 0.7359], ["O", 0.5381, 0.2268, 0.9015], ["O", 0.3771, 0.9835, 0.7394], ["O", 0.7919, 0.1371, 0.64], ["O", 0.02, 0.4937, 0.642], ["O", 0.6875, 0.8532, 0.6417], ["Nb", 0.5153, 0.14, 0.7628], ["O", 0.1073, 0.7919, 0.9611], ["O", 0.7772, 0.0865, 0.8068], ["O", 0.2936, 0.5378, 0.8694], ["O", 0.1684, 0.5743, 0.6997], ["Hf", 0.6825, 0.1805, 0.8869], ["O", 0.6201, 0.0022, 0.9087], ["Nb", 0.6297, 0.68, 0.9393], ["O", 0.605, 0.2394, 0.7958], ["Hf", 0.7468, 0.262, 0.8248], ["O", 0.6875, 0.3428, 0.6417], ["O", 0.0951, 0.7879, 0.7448], ["O", 0.0026, 0.9736, 0.9606], ["Hf", 0.3758, 0.9883, 0.835], ["O", 0.1746, 0.9158, 0.8496], ["Hf", 0.3535, 0.3586, 0.6609], ["Nb", 0.9617, 0.6022, 0.735], ["O", 0.8429, 0.3427, 0.9082], ["O", 0.4902, 0.5335, 0.7357], ["Hf", 0.5046, 0.9319, 0.7142], ["O", 0.894, 0.1962, 0.9604], ["O", 0.1763, 0.147, 0.7485], ["O", 0.2201, 0.2806, 0.8539], ["O", 0.9867, 0.6696, 0.9167], ["Hf", 0.9963, 0.3344, 0.931], ["Nb", 0.794, 0.5158, 0.6695], ["Nb", 0.8233, 0.9805, 0.6662], ["O", 0.3145, 0.6748, 0.6393], ["Hf", 0.6915, 0.7108, 0.723], ["O", 0.8998, 0.6902, 0.8643], ["Nb", 0.0397, 0.3844, 0.7754], ["Nb", 0.1545, 0.6705, 0.9353], ["N", 0.7286, 0.3814, 0.8586], ["O", 0.796, 0.3272, 0.6873], ["O", 0.9762, 0.0228, 0.6421], ["O", 0.2079, 0.3935, 0.932], ["O", 0.1952, 0.8687, 0.6392], ["O", 0.3437, 0.5942, 0.8143]]}, "structure_after_r2scan": {"lattice_angstrom": [[9.567, 5.524, 0.0], [-9.567, 5.524, 0.0], [0.0, 0.0, 46.659]], "sites_fractional": [["Ga", 0.0005, 0.4994, 0.6022], ["Ga", 0.1678, 0.8354, 0.6003], ["Ga", 0.9983, 0.0033, 0.6032], ["Ga", 0.1674, 0.3352, 0.6009], ["Ga", 0.3333, 0.6693, 0.6], ["Ga", 0.3349, 0.1657, 0.6029], ["Ga", 0.5033, 0.5007, 0.6006], ["Ga", 0.6682, 0.8346, 0.6018], ["Ga", 0.499, 0.0031, 0.6], ["Ga", 0.6677, 0.3349, 0.6013], ["Ga", 0.8351, 0.6661, 0.6016], ["Ga", 0.8304, 0.1637, 0.6008], ["N", 0.1646, 0.6669, 0.5873], ["N", 0.3328, 0.0022, 0.5866], ["N", 0.1679, 0.1676, 0.5889], ["N", 0.3352, 0.5024, 0.5873], ["N", 0.5016, 0.8357, 0.5881], ["N", 0.5004, 0.331, 0.5875], ["N", 0.6696, 0.6687, 0.588], ["N", 0.8332, 0.9998, 0.5871], ["N", 0.6672, 0.169, 0.5869], ["N", 0.8356, 0.4998, 0.5876], ["N", 0.9996, 0.8365, 0.5888], ["N", 0.9993, 0.3319, 0.5882], ["Ga", 0.1659, 0.6665, 0.5456], ["Ga", 0.3334, 0.001, 0.5454], ["Ga", 0.1669, 0.1663, 0.5465], ["Ga", 0.3337, 0.5002, 0.5456], ["Ga", 0.5007, 0.8339, 0.5459], ["Ga", 0.4998, 0.3322, 0.5459], ["Ga", 0.6673, 0.6672, 0.546], ["Ga", 0.8336, 0.9999, 0.5458], ["Ga", 0.667, 0.1674, 0.5455], ["Ga", 0.8337, 0.4998, 0.5459], ["Ga", 0.9997, 0.8342, 0.5464], ["Ga", 0.9997, 0.3331, 0.546], ["N", 0.0, 0.5, 0.5319], ["N", 0.1667, 0.8333, 0.5319], ["N", 0.0, 0.0, 0.5319], ["N", 0.1667, 0.3333, 0.5319], ["N", 0.3333, 0.6667, 0.5319], ["N", 0.3333, 0.1667, 0.5319], ["N", 0.5, 0.5, 0.5319], ["N", 0.6667, 0.8333, 0.5319], ["N", 0.5, 0.0, 0.5319], ["N", 0.6667, 0.3333, 0.5319], ["N", 0.8333, 0.6667, 0.5319], ["N", 0.8333, 0.1667, 0.5319], ["Ga", 0.0, 0.5, 0.49], ["Ga", 0.1667, 0.8333, 0.49], ["Ga", 0.0, 0.0, 0.49], ["Ga", 0.1667, 0.3333, 0.49], ["Ga", 0.3333, 0.6667, 0.49], ["Ga", 0.3333, 0.1667, 0.49], ["Ga", 0.5, 0.5, 0.49], ["Ga", 0.6667, 0.8333, 0.49], ["Ga", 0.5, 0.0, 0.49], ["Ga", 0.6667, 0.3333, 0.49], ["Ga", 0.8333, 0.6667, 0.49], ["Ga", 0.8333, 0.1667, 0.49], ["N", 0.1667, 0.6667, 0.4763], ["N", 0.3333, 1.0, 0.4763], ["N", 0.1667, 0.1667, 0.4763], ["N", 0.3333, 0.5, 0.4763], ["N", 0.5, 0.8333, 0.4763], ["N", 0.5, 0.3333, 0.4763], ["N", 0.6667, 0.6667, 0.4763], ["N", 0.8333, 1.0, 0.4763], ["N", 0.6667, 0.1667, 0.4763], ["N", 0.8333, 0.5, 0.4763], ["N", 0.0, 0.8333, 0.4763], ["N", 1.0, 0.3333, 0.4763], ["Ga", 0.1667, 0.6667, 0.4343], ["Ga", 0.3333, 1.0, 0.4343], ["Ga", 0.1667, 0.1667, 0.4343], ["Ga", 0.3333, 0.5, 0.4343], ["Ga", 0.5, 0.8333, 0.4343], ["Ga", 0.5, 0.3333, 0.4343], ["Ga", 0.6667, 0.6667, 0.4343], ["Ga", 0.8333, 1.0, 0.4343], ["Ga", 0.6667, 0.1667, 0.4343], ["Ga", 0.8333, 0.5, 0.4343], ["Ga", 0.0, 0.8333, 0.4343], ["Ga", 1.0, 0.3333, 0.4343], ["N", 0.0, 0.5, 0.4206], ["N", 0.1667, 0.8333, 0.4206], ["N", 0.0, 0.0, 0.4206], ["N", 0.1667, 0.3333, 0.4206], ["N", 0.3333, 0.6667, 0.4206], ["N", 0.3333, 0.1667, 0.4206], ["N", 0.5, 0.5, 0.4206], ["N", 0.6667, 0.8333, 0.4206], ["N", 0.5, 0.0, 0.4206], ["N", 0.6667, 0.3333, 0.4206], ["N", 0.8333, 0.6667, 0.4206], ["N", 0.8333, 0.1667, 0.4206], ["Ga", 0.0, 0.5, 0.3787], ["Ga", 0.1667, 0.8333, 0.3787], ["Ga", 0.0, 0.0, 0.3787], ["Ga", 0.1667, 0.3333, 0.3787], ["Ga", 0.3333, 0.6667, 0.3787], ["Ga", 0.3333, 0.1667, 0.3787], ["Ga", 0.5, 0.5, 0.3787], ["Ga", 0.6667, 0.8333, 0.3787], ["Ga", 0.5, 0.0, 0.3787], ["Ga", 0.6667, 0.3333, 0.3787], ["Ga", 0.8333, 0.6667, 0.3787], ["Ga", 0.8333, 0.1667, 0.3787], ["N", 0.1667, 0.6667, 0.365], ["N", 0.3333, 1.0, 0.365], ["N", 0.1667, 0.1667, 0.365], ["N", 0.3333, 0.5, 0.365], ["N", 0.5, 0.8333, 0.365], ["N", 0.5, 0.3333, 0.365], ["N", 0.6667, 0.6667, 0.365], ["N", 0.8333, 1.0, 0.365], ["N", 0.6667, 0.1667, 0.365], ["N", 0.8333, 0.5, 0.365], ["N", 0.0, 0.8333, 0.365], ["N", 1.0, 0.3333, 0.365], ["H", 0.3333, 1.0, 0.3431], ["H", 0.1667, 0.1667, 0.3431], ["H", 0.3333, 0.5, 0.3431], ["H", 0.5, 0.8333, 0.3431], ["H", 0.6667, 0.6667, 0.3431], ["H", 0.6667, 0.1667, 0.3431], ["H", 0.8333, 0.5, 0.3431], ["H", 0.0, 0.8333, 0.3431], ["H", 1.0, 0.3333, 0.3431], ["Ga", 0.003, 0.5003, 0.9998], ["Ga", 0.1615, 0.8309, 0.0002], ["Ga", 0.9978, 0.9967, 0.999], ["Ga", 0.166, 0.3332, 0.0048], ["Ga", 0.332, 0.6701, 0.9996], ["Ga", 0.3343, 0.1656, 0.9989], ["Ga", 0.5034, 0.4967, 0.9973], ["Ga", 0.6632, 0.8327, 0.0021], ["Ga", 0.5012, 1.0, 0.0005], ["Ga", 0.6673, 0.3316, 0.9988], ["Ga", 0.8306, 0.6676, 0.0017], ["Ga", 0.8382, 0.1676, 0.9977], ["N", 0.1656, 0.667, 0.0142], ["N", 0.331, 0.9977, 0.0129], ["N", 0.1654, 0.1651, 0.0128], ["N", 0.3357, 0.5013, 0.0118], ["N", 0.4972, 0.8322, 0.0149], ["N", 0.5, 0.332, 0.0138], ["N", 0.6619, 0.6645, 0.0146], ["N", 0.8336, 0.9998, 0.013], ["N", 0.6714, 0.1666, 0.0129], ["N", 0.8352, 0.5002, 0.0126], ["N", 0.9989, 0.8337, 0.0148], ["N", 0.0007, 0.3343, 0.0146], ["Ga", 0.1664, 0.6669, 0.0556], ["Ga", 0.333, 0.9995, 0.0551], ["Ga", 0.1666, 0.1651, 0.0556], ["Ga", 0.3357, 0.5018, 0.0552], ["Ga", 0.4994, 0.8334, 0.056], ["Ga", 0.5004, 0.3336, 0.0551], ["Ga", 0.6656, 0.6659, 0.0558], ["Ga", 0.8337, 0.0005, 0.0551], ["Ga", 0.6678, 0.167, 0.0549], ["Ga", 0.8334, 0.4997, 0.055], ["Ga", 0.0, 0.8334, 0.0559], ["Ga", 0.9987, 0.3334, 0.0562], ["N", 0.0, 0.5, 0.0694], ["N", 0.1667, 0.8333, 0.0694], ["N", 0.0, 0.0, 0.0694], ["N", 0.1667, 0.3333, 0.0694], ["N", 0.3333, 0.6667, 0.0694], ["N", 0.3333, 0.1667, 0.0694], ["N", 0.5, 0.5, 0.0694], ["N", 0.6667, 0.8333, 0.0694], ["N", 0.5, 0.0, 0.0694], ["N", 0.6667, 0.3333, 0.0694], ["N", 0.8333, 0.6667, 0.0694], ["N", 0.8333, 0.1667, 0.0694], ["Ga", 0.0, 0.5, 0.1113], ["Ga", 0.1667, 0.8333, 0.1113], ["Ga", 0.0, 0.0, 0.1113], ["Ga", 0.1667, 0.3333, 0.1113], ["Ga", 0.3333, 0.6667, 0.1113], ["Ga", 0.3333, 0.1667, 0.1113], ["Ga", 0.5, 0.5, 0.1113], ["Ga", 0.6667, 0.8333, 0.1113], ["Ga", 0.5, 0.0, 0.1113], ["Ga", 0.6667, 0.3333, 0.1113], ["Ga", 0.8333, 0.6667, 0.1113], ["Ga", 0.8333, 0.1667, 0.1113], ["N", 0.1667, 0.6667, 0.125], ["N", 0.3333, 1.0, 0.125], ["N", 0.1667, 0.1667, 0.125], ["N", 0.3333, 0.5, 0.125], ["N", 0.5, 0.8333, 0.125], ["N", 0.5, 0.3333, 0.125], ["N", 0.6667, 0.6667, 0.125], ["N", 0.8333, 1.0, 0.125], ["N", 0.6667, 0.1667, 0.125], ["N", 0.8333, 0.5, 0.125], ["N", 0.0, 0.8333, 0.125], ["N", 1.0, 0.3333, 0.125], ["Ga", 0.1667, 0.6667, 0.167], ["Ga", 0.3333, 1.0, 0.167], ["Ga", 0.1667, 0.1667, 0.167], ["Ga", 0.3333, 0.5, 0.167], ["Ga", 0.5, 0.8333, 0.167], ["Ga", 0.5, 0.3333, 0.167], ["Ga", 0.6667, 0.6667, 0.167], ["Ga", 0.8333, 1.0, 0.167], ["Ga", 0.6667, 0.1667, 0.167], ["Ga", 0.8333, 0.5, 0.167], ["Ga", 0.0, 0.8333, 0.167], ["Ga", 1.0, 0.3333, 0.167], ["N", 0.0, 0.5, 0.1807], ["N", 0.1667, 0.8333, 0.1807], ["N", 0.0, 0.0, 0.1807], ["N", 0.1667, 0.3333, 0.1807], ["N", 0.3333, 0.6667, 0.1807], ["N", 0.3333, 0.1667, 0.1807], ["N", 0.5, 0.5, 0.1807], ["N", 0.6667, 0.8333, 0.1807], ["N", 0.5, 0.0, 0.1807], ["N", 0.6667, 0.3333, 0.1807], ["N", 0.8333, 0.6667, 0.1807], ["N", 0.8333, 0.1667, 0.1807], ["Ga", 0.0, 0.5, 0.2226], ["Ga", 0.1667, 0.8333, 0.2226], ["Ga", 0.0, 0.0, 0.2226], ["Ga", 0.1667, 0.3333, 0.2226], ["Ga", 0.3333, 0.6667, 0.2226], ["Ga", 0.3333, 0.1667, 0.2226], ["Ga", 0.5, 0.5, 0.2226], ["Ga", 0.6667, 0.8333, 0.2226], ["Ga", 0.5, 0.0, 0.2226], ["Ga", 0.6667, 0.3333, 0.2226], ["Ga", 0.8333, 0.6667, 0.2226], ["Ga", 0.8333, 0.1667, 0.2226], ["N", 0.1667, 0.6667, 0.2364], ["N", 0.3333, 1.0, 0.2364], ["N", 0.1667, 0.1667, 0.2364], ["N", 0.3333, 0.5, 0.2364], ["N", 0.5, 0.8333, 0.2364], ["N", 0.5, 0.3333, 0.2364], ["N", 0.6667, 0.6667, 0.2364], ["N", 0.8333, 1.0, 0.2364], ["N", 0.6667, 0.1667, 0.2364], ["N", 0.8333, 0.5, 0.2364], ["N", 0.0, 0.8333, 0.2364], ["N", 1.0, 0.3333, 0.2364], ["H", 0.3333, 1.0, 0.2582], ["H", 0.1667, 0.1667, 0.2582], ["H", 0.3333, 0.5, 0.2582], ["H", 0.5, 0.8333, 0.2582], ["H", 0.6667, 0.6667, 0.2582], ["H", 0.6667, 0.1667, 0.2582], ["H", 0.8333, 0.5, 0.2582], ["H", 0.0, 0.8333, 0.2582], ["H", 1.0, 0.3333, 0.2582], ["O", 0.656, 0.3228, 0.9602], ["O", 0.3728, 0.8217, 0.8594], ["O", 0.3304, 0.1684, 0.6434], ["O", 0.4942, 0.0356, 0.6387], ["Nb", 0.491, 0.862, 0.9329], ["O", 0.7424, 0.8467, 0.7546], ["O", 0.542, 0.7528, 0.7088], ["O", 0.3862, 0.7558, 0.7458], ["Nb", 0.2687, 0.3978, 0.895], ["Nb", 0.3117, 0.9796, 0.6673], ["Nb", 0.3328, 0.4149, 0.8221], ["O", 0.3938, 0.9926, 0.7911], ["O", 0.8233, 0.8497, 0.6946], ["Hf", 0.0253, 0.1982, 0.8487], ["Nb", 0.1304, 0.1139, 0.7113], ["O", 0.8536, 0.2066, 0.8566], ["N", 0.6597, 0.0815, 0.7448], ["O", 0.5017, 0.6983, 0.9173], ["Nb", 0.1876, 0.5289, 0.662], ["O", 0.4318, 0.3776, 0.9], ["O", 0.6777, 0.5402, 0.6906], ["O", 0.3192, 0.6952, 0.9608], ["N", 0.114, 0.3207, 0.8108], ["O", 0.9656, 0.9968, 0.8467], ["Hf", 0.2575, 0.7992, 0.7675], ["O", 0.8129, 0.6936, 0.9634], ["O", 0.3417, 0.1727, 0.9601], ["O", 0.7897, 0.749, 0.914], ["O", 0.0705, 0.5532, 0.8519], ["O", 0.3168, 0.8223, 0.9166], ["O", 0.501, 0.4671, 0.8413], ["O", 0.4924, 0.2671, 0.7454], ["Nb", 0.6592, 0.1605, 0.6637], ["O", 0.8448, 0.6366, 0.6403], ["O", 0.3422, 0.5096, 0.6821], ["N", 0.2986, 0.2725, 0.704], ["O", 0.8106, 0.6083, 0.7426], ["N", 0.5278, 0.4968, 0.9565], ["O", 0.4017, 0.1701, 0.8427], ["Nb", 0.3574, 0.3291, 0.7473], ["O", 0.5022, 0.1092, 0.6891], ["O", 0.1141, 0.5759, 0.7651], ["Hf", 0.5286, 0.3298, 0.8645], ["Hf", 0.9266, 0.5215, 0.8804], ["N", 0.9366, 0.1804, 0.7566], ["O", 0.041, 0.4962, 0.9609], ["O", 0.5835, 0.0859, 0.8495], ["Nb", 0.8555, 0.2096, 0.7161], ["O", 0.2412, 0.7608, 0.811], ["O", 0.5055, 0.9838, 0.9618], ["O", 0.1748, 0.9901, 0.6908], ["Nb", 0.7706, 0.0223, 0.7692], ["N", 0.9829, 0.1628, 0.6984], ["O", 0.2288, 0.4163, 0.7494], ["Hf", 0.499, 0.3033, 0.9382], ["O", 0.0634, 0.2627, 0.8923], ["O", 0.3721, 0.3474, 0.7886], ["O", 0.1897, 0.3602, 0.6411], ["Nb", 0.9644, 0.8188, 0.9367], ["O", 0.1109, 0.5342, 0.9073], ["Hf", 0.3404, 0.5828, 0.7224], ["Nb", 0.2612, 0.6573, 0.8415], ["O", 0.9041, 0.3739, 0.7973], ["O", 0.0594, 0.9359, 0.9033], ["O", 0.5081, 0.4791, 0.6389], ["N", 0.7034, 0.0428, 0.6901], ["O", 0.6335, 0.8209, 0.9624], ["O", 0.3406, 0.8472, 0.6859], ["O", 0.9495, 0.6022, 0.695], ["Nb", 0.0183, 0.8774, 0.8651], ["O", 0.921, 0.3905, 0.7358], ["O", 0.547, 0.2245, 0.9017], ["O", 0.3807, 0.9754, 0.7397], ["O", 0.7932, 0.1346, 0.6397], ["O", 0.0212, 0.4918, 0.642], ["O", 0.6848, 0.8463, 0.6414], ["Nb", 0.5229, 0.1316, 0.7625], ["O", 0.1108, 0.7918, 0.9611], ["O", 0.7467, 0.0612, 0.8058], ["O", 0.3077, 0.5433, 0.8704], ["O", 0.1701, 0.5695, 0.7003], ["Hf", 0.69, 0.1743, 0.8871], ["O", 0.6272, 0.9968, 0.9093], ["Nb", 0.632, 0.6759, 0.9394], ["O", 0.6107, 0.2343, 0.7952], ["Hf", 0.7505, 0.2522, 0.8244], ["O", 0.6891, 0.3377, 0.6416], ["O", 0.0965, 0.7792, 0.745], ["O", 0.0025, 0.9695, 0.9602], ["Hf", 0.3828, 0.9856, 0.8348], ["O", 0.1825, 0.9141, 0.8498], ["Hf", 0.3506, 0.3525, 0.6611], ["Nb", 0.9644, 0.5934, 0.7352], ["O", 0.8533, 0.3378, 0.9076], ["O", 0.4902, 0.5224, 0.7353], ["Hf", 0.5035, 0.921, 0.7135], ["O", 0.9041, 0.1961, 0.961], ["O", 0.1817, 0.1393, 0.7498], ["O", 0.2377, 0.2863, 0.8564], ["O", 0.9897, 0.6643, 0.9172], ["Hf", 0.0064, 0.3346, 0.9314], ["Nb", 0.7956, 0.5091, 0.6694], ["Nb", 0.8194, 0.97, 0.6663], ["O", 0.315, 0.6692, 0.6395], ["Hf", 0.6884, 0.7001, 0.7226], ["O", 0.9087, 0.686, 0.8636], ["Nb", 0.0472, 0.373, 0.7764], ["Nb", 0.1598, 0.6703, 0.9356], ["N", 0.7365, 0.3754, 0.8584], ["O", 0.7941, 0.3177, 0.6876], ["O", 0.9749, 0.0193, 0.6422], ["O", 0.2185, 0.3943, 0.9335], ["O", 0.1968, 0.8656, 0.6389], ["O", 0.3539, 0.5916, 0.8146]]}, "definitions": "The barrier for holes is the channel's valence edge less the insulator's, and that for electrons is the insulator's conduction edge less the channel's. By our own rule, the glass's valence edge passes over one filled level for every 20 anions, which in oxides usually puts it 0.2 to 0.7 eV under the highest, and with nitrogen can put it further. Its conduction edge passes over up to as many empty levels that are spread over fewer than ten atoms.", "run_times": ["r²SCAN and HSE06 on the channel's crystal (4 atoms): 11 s on 16 vCPUs (Intel Xeon).", "melt, quench and vibrations of the glass with PET-MAD, 6 runs (102 atoms): 1,365 to 2,168 s each on 4 vCPUs (AMD EPYC, Intel Xeon).", "r²SCAN relaxation of the glass in the DFT code, 6 runs (102 atoms): 364 to 1,121 s each on 16 vCPUs (AMD EPYC, Intel Xeon).", "levels of the glass in the DFT code, once with HSE06 and twice with dielectric-dependent PBE0, 6 runs (102 atoms): 673 to 873 s each on 16 vCPUs (Intel Xeon).", "melt and quench of the insulator on the channel with PET-MAD, 10 runs (282 atoms): 550 to 1,756 s each on 16 vCPUs (AMD EPYC, Intel Xeon).", "r²SCAN relaxation of the stack in the DFT code, 10 runs (372 atoms): 500 to 2,485 s each on 16 vCPUs (AMD EPYC, Intel Xeon)."]}